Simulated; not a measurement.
{"formula": "ZrVO4", "space_group": "P2/c", "property": "band gap and magnetic moments under pressure", "method": {"name": "r²SCAN+U (U = 1 eV on V), from cells of slightly less and more volume with the shape and atoms relaxed, at 0 K", "program": "dft", "known_error": "In our tests of r²SCAN on nine mostly stiff crystals without moments, the gap's dE/d ln V was on average 1.0 eV from the measured one and its dE/dP 7 meV per GPa, though a soft crystal's error per GPa can be many times that, and those tests say nothing of a magnet's slopes."}, "notes": ["The remaining notes are on the crystal's structure and ground state.", "r²SCAN+U can choose the wrong magnetic order, or give one to a crystal that really has none.", "A U can give moments to a compound with one d electron that really has none, as it does the metal SrVO₃, and VO₂, whose ions really pair."], "caution": "Some of these results are doubtful; see the notes after them.", "structure": {"cell": {"a": 4.865, "b": 5.153, "c": 5.022, "beta": 97}, "sites": [["Zr", "2e", 0, 0.2387, 0.25], ["V", "2f", 0.5, 0.6963, 0.25], ["O", "4g", 0.2377, 0.0811, 0.5958], ["O", "4g", 0.2548, 0.4345, 0.9836]], "relaxed_in": "r²SCAN+U (U = 1 eV on V)", "starting_structure": "a calculated one from the Alexandria database"}, "values": {"gap_slope_with_pressure_meV_per_GPa": -3.7, "gap_slope_with_log_volume_eV": 0.85, "least_direct_gap_slope_with_log_volume_eV": 1.1, "log_moment_slope_with_log_volume": 0.39, "hydrostatic_bulk_modulus_GPa": 232}, "ground_state": {"method": "r²SCAN+U", "program": "dft", "energy_above_hull_meV_per_atom": 2, "band_gap_eV": 1.36, "magnetic_order": "antiferromagnetic"}, "notes_on_the_results": {"notes": ["With 2% less and more volume (steps of 0.02 in ln V), and the shape and atoms relaxed, in the same magnetic order, the pressure changes by +4.88 and −4.39 GPa, which is a bulk modulus of 232 GPa. Each 1% of volume changes a by 0.27%, b by 0.49% and c by 0.23%, and the angles too.", "The r²SCAN+U gap changes by −17 meV when squeezed and by +17 meV when stretched, so dE/d ln V is 0.85 eV and dE/dP is −3.7 meV per GPa.", "The least direct gap changes by −22 meV when squeezed and by +22 meV when stretched, so its dE/d ln V is 1.10 eV and its dE/dP is −4.8 meV per GPa.", "The integral of the spin density's size, which is 0.19 μB per atom, changes by −0.78% when squeezed and by +0.79% when stretched, so d ln m/d ln V is 0.39.", "A slope of under 1 eV in the volume is within the method's error, so even its sign is unsure."]}, "run_times": {"this_property": ["r²SCAN+U relaxation in a fixed cell, 9 runs (24 atoms, 168 k-points, spin-polarised): from 37 s (3 steps) to 76 s (6 steps) on 16 vCPUs (AMD EPYC), summing to 7.5 min.", "r²SCAN+U single point with band energies, 3 runs (24 atoms, 168 k-points, bands at 43 k-points, spin-polarised): 21 to 34 s each on 16 vCPUs (AMD EPYC), summing to 77 s.", "Together these used 2.3 vCPU-hours."]}}